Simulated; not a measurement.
{"material": "amorphous Ti₅₉Ta₃₃Ni₈", "nominal_atomic_percent": {"Ni": 8.0, "Ta": 33.0, "Ti": 59.0}, "how_its_cells_were_made": "The learned potential PET-MAD-S 1.6 cooled 6 melts of about 100 atoms (starting temperature 1900 to 2300 K) at 15 to 54 K/ps, with its pressure corrected to DFT's, to 45% of their starting temperature, and then to 300 K in a few ps. VASP, in r²SCAN at one k-point, without spin, then relaxed each glass's atoms and volume at 0 K. So fast a quench leaves more disorder than a real glass has, and the composition may really crystallise or unmix.", "remarks": ["Some of these results are doubtful; see the notes after them."], "cells": 5, "density": {"method": "The volume that VASP's r²SCAN gave after the learned potential's quench.", "known_error": "Against 31 measured amorphous metals it was 3% high on average, and its root-mean-square error in a change was 9%.", "g_per_cm3": 9.01}, "resistivity": {"method": "Calculated by the Kubo–Greenwood formula, in r²SCAN without spin, by our plane-wave PAW DFT code, at 500 eV on a shifted 3×3×3 mesh. The formula's delta function is broadened to a half-width of 0.1 eV at 1/e of its height. The cells' conductivities are averaged over the axes and then over the cells. The structure is VASP's relaxed one, with no thermal motion, so the temperature enters only by the Fermi function. Spin–orbit coupling, localisation beyond the cell, and a real sample's impurities, voids and surfaces are left out.", "known_error": "It narrowly missed our bar on 93 measured amorphous metals with under 40% of Mn, Fe and Co. It was about 10% low on average, and the root-mean-square error of the logarithm was 26% (32% among films), against 53% for one constant. By a split made afterwards, the 71 that are based on transition metals give 21% against 28%, with 83% of clearly different pairs in the right order, where our bar is 85%. All ten that measure over 300 µΩ cm came out at 0.4 to 0.7 of that. Only one of the 93 held nitrogen, and none was a boride or phosphide of an early transition metal.", "numerical_tests": "In tests on other cells, a 4×4×4 mesh moved seven resistivities by −2 to +7%. In PBEsol, 200 atoms moved three glasses' by about 1%, and raised a better conductor's by 19%. Our own sum on VASP's matrix elements agreed within 3% in three cells, in r²SCAN and PBEsol.", "cautions": ["Some of these results are doubtful; see the notes after them."], "at_300_k_microohm_cm": 165.0, "its_standard_error_over_the_cells": 2.0, "by_cell_microohm_cm": {"1": 159.0, "2": 167.0, "3": 163.0, "4": 171.0, "5": 167.0}, "at_other_broadenings_microohm_cm": {"0.05 eV": 170.0, "0.2 eV": 159.0, "0.4 eV": 150.0}, "notes_on_the_results": {"cautions": ["In cells 1 and 2, Bragg reflections are stronger than in most of our glasses, and such partial order can lower the resistivity.", "In cells 3, 4 and 5, the program found no broadening at which the conductivity is level at 300 K.", "Among the checked alloys that were calculated at 100 to 200 µΩ cm, one constant did as well as this method (22%), so a small difference from another such alloy may not be real."]}}, "thermal_conductivity": {"method": "The electrons' part is from the same Kubo–Greenwood sums, in r²SCAN without spin, by our plane-wave PAW DFT code. The vibrations' part is by the harmonic theory of Allen and Feldman, in r²SCAN without spin, by our plane-wave PAW DFT code. That relaxed the atoms of cells 1 and 2 again, and found the force constants by perturbation theory, at 500 eV and Γ with the levels smeared by 0.2 eV. They were interpolated to 4×4×4 wavevectors, and the theory's delta function was given a standard deviation of 0.53 to 0.55 meV. The structure is frozen at every temperature. Anharmonicity and the long free paths of sound waves are left out.", "known_error": "It failed our check on 17 totals from laboratories, with a root-mean-square error of the logarithm of 44%, against 42% for a guess from one resistivity for all. Without one paper's three Fe–Sn films, whose values are indirect, those are 27 and 39%. By a split made afterwards, the seven non-magnetic ones, all bulk glasses of Zr or Pd, give 9 and 15%, but are too few to judge by. The electrons' part has the resistivity's error. In five non-magnetic glasses the vibrations' part was 0.4 to 0.8 of what the measured total leaves after the Wiedemann–Franz law. Only room temperature was compared.", "cautions": ["Some of these results are doubtful; see the notes after them."], "total_at_300_k_w_per_m_k": 5.02, "electrons_part_at_300_k_w_per_m_k": 4.47, "their_lorenz_number_v2_per_k2": 2.46e-08, "vibrations_part_at_300_k_w_per_m_k": 0.55, "total_by_temperature_w_per_m_k": {"100 K": 1.91, "150 K": 2.71, "200 K": 3.49, "250 K": 4.25, "300 K": 5.02, "400 K": 6.58, "500 K": 8.17, "600 K": 9.79}, "notes_on_the_results": {"cautions": ["In cell 1, some interpolated modes away from Γ are imaginary, and are left out."]}}, "thermopower": {"method": "The same Kubo–Greenwood sums, in r²SCAN without spin, by our plane-wave PAW DFT code.", "known_error": "It isn't converged in the mesh or the broadening, and halving or doubling that flipped its sign in about a third of 270 alloys. In three papers' nine glasses, eight of them based on Ca or Ga, its sign was right, and its root-mean-square error was 4 µV/K, against 6 for guessing zero. It didn't follow their changes with composition.", "at_300_k_microvolt_per_k": 4.0, "its_standard_error_over_the_cells": 0.8, "at_other_broadenings_microvolt_per_k": {"0.05 eV": 5.2, "0.2 eV": 3.0}}, "density_of_states": {"method": "Our sums over the same levels, in r²SCAN without spin, by our plane-wave PAW DFT code, each broadened by exp(−x²/s²) with s = 0.15 eV, and counting both spins.", "known_error": "It wasn't checked against measurements. A measured Sommerfeld coefficient is larger than the bare one, by the electrons' coupling to vibrations and spins.", "at_the_fermi_level_per_ev_and_atom": 1.1, "bare_sommerfeld_coefficient_mj_per_k2_and_mole_of_atoms": 2.5, "by_depth_below_the_fermi_level_per_ev_and_atom": {"0.5 eV": 1.36, "1 eV": 1.38, "1.5 eV": 1.18, "2 eV": 1.01, "2.5 eV": 1.03, "3 eV": 1.12, "3.5 eV": 0.82, "4 eV": 0.36, "4.5 eV": 0.22, "5 eV": 0.15, "5.5 eV": 0.15, "6 eV": 0.1, "6.5 eV": 0.08, "7 eV": 0.06, "7.5 eV": 0.01, "8 eV": 0.0}}, "thermodynamics": {"method": "Our harmonic sums over the modes of cells 1 and 2, in r²SCAN without spin, by our plane-wave PAW DFT code, at constant volume and with no part for electrons or spins.", "known_error": "They weren't checked against measurements. They leave out anharmonicity, expansion, the glass transition and the configurational entropy.", "heat_capacity_j_per_g_k": {"100 K": 0.173, "150 K": 0.216, "200 K": 0.237, "250 K": 0.248, "300 K": 0.254, "400 K": 0.26, "500 K": 0.263, "600 K": 0.265}, "vibrational_entropy_at_300_k_j_per_k_and_mole_of_atoms": 35.0, "zero_point_energy_mev_per_atom": 30.2}, "notes_on_the_results": {"remarks": ["3 of the 6 melts showed Bragg peaks at first, and ended amorphous only when cooled again, faster.", "1 of the 6 melts ended with crystallites or stacked layers, and is left out."]}, "run_times": ["r²SCAN ground state and Kubo–Greenwood sums in our DFT code, 5 runs (98 to 102 atoms): 332 to 400 s each on 16 vCPUs (AMD EPYC).", "r²SCAN relaxation, perturbation theory and Allen–Feldman sums in our DFT code, 2 runs (98 to 102 atoms): 829 to 923 s each on 16 vCPUs (AMD EPYC)."]}